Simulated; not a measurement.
{"formula": "Eu2IrH5", "space_group": "I4mm", "property": "relaxed structure and formation energy", "method": {"name": "r²SCAN", "program": "dft", "known_error": "On compounds other than oxides and halides in our tests, it missed measured formation enthalpies by 0.06 eV per atom and volumes by 1.6% on average. Its competing phases and elements may have used any of our builds. Put on one zero, their energies agreed within 0.13 meV per atom in nine of ten, but about one magnetic run in fifty ended in another state."}, "notes": ["A learned potential took the relaxation's first steps, and DFT finished it. No distortion of lower symmetry was looked for, except any that an order of spins or orbitals brings, so the crystal may be unstable against one.", "The values with spin–orbit coupling rest on a further run, with no atom moved and the spins started along c. All the others leave it out.", "The hull is built from a list of measured and predicted phases of these elements, in the same method. Most of those were relaxed by a learned potential and then loosely by DFT, which in a few left the potential's cell as it was.", "In our tests the cohesive energies of 22 transition metals missed by 0.4 eV per atom on average, and a compound carries its elements' errors in proportion.", "The formation energy leaves out zero-point energy, which matters with so much hydrogen.", "A label such as H1 counts that element's sites, in the structure's order.", "The formation energy is relative to distorted bcc Eu (antiferromagnetic in r²SCAN), fcc Ir and H₂ molecules.", "Our list of phases has no other structure of this formula, so none was compared.", "r²SCAN can make the volume of a compound of divalent Eu 5% too small.", "With spin–orbit coupling a gap in r²SCAN is usually too narrow, so it needn't be nearer the real one than the gap without.", "r²SCAN can choose the wrong magnetic order, or give one to a crystal that really has none."], "structure": {"cell": {"a": 5.226, "c": 7.703}, "sites": [["Eu", "4b", 0, 0.5, 0], ["Ir", "2a", 0, 0, 0.2451], ["H", "2a", 0, 0, 0.0133], ["H", "8c", 0.2277, 0.2277, 0.2544]], "relaxed_in": "r²SCAN", "before_relaxation": {"source": "a calculated one, made by putting other elements into a structure from the Materials Project or the Crystallography Open Database and relaxing it with the learned potential PET-OMat", "space_group": "I4mm", "cell": {"a": 5.245, "c": 7.668}, "sites": [["Eu", "4b", 0, 0.5, 0], ["Ir", "2a", 0, 0, 0.2481], ["H", "2a", 0, 0, 0.0134], ["H", "8c", 0.2292, 0.2292, 0.2586]]}}, "values": {"formation_energy_eV_per_atom": -0.684, "energy_above_hull_meV_per_atom": 0, "cohesive_energy_eV_per_atom": 3.58, "band_gap_eV": 0.15, "gap_is_direct": false, "least_direct_gap_eV": 0.19, "density_g_per_cm3": 7.91, "volume_Å3_per_atom": 13.15, "magnetic_order": "ferromagnetic", "kind_of_order_is_decided_in_this_method": true, "net_moment_μB_per_formula_unit": 14.0, "formation_energy_with_spin_orbit_eV_per_atom": -0.682, "band_gap_with_spin_orbit_eV": 0.0, "dimensions_of_bonding": 3, "is_polar": true, "nearest_neighbours_Å": {"Ir–H": 1.68, "Eu–H": 2.61}, "neighbours": {"Eu": "10 H (2 at 2.61, 4 at 2.65 and 4 at 2.70 Å), 4 Ir (2 at 3.22 and 2 at 3.27 Å) and 6 Eu (4 at 3.70 and 2 at 3.85 Å)", "Ir": "5 H (4 at 1.68 and 1 at 1.79 Å) and 8 Eu (4 at 3.22 and 4 at 3.27 Å)", "H1": "1 Ir at 1.79 Å and 4 Eu at 2.61 Å", "H2": "1 Ir at 1.68 Å and 4 Eu (2 at 2.65 and 2 at 2.70 Å)"}, "lowest_mixture_of_other_formulas": [{"formula": "Eu2IrH6", "space_group": "Fm-3m", "share_of_atoms": 0.75, "formation_energy_eV_per_atom": -0.664, "structure_is_from": "the Materials Project"}, {"formula": "EuH2", "space_group": "Pnma", "share_of_atoms": 0.188, "formation_energy_eV_per_atom": -0.683, "structure_is_from": "the Materials Project"}, {"formula": "EuIr2", "space_group": "Fd-3m", "share_of_atoms": 0.062, "formation_energy_eV_per_atom": -0.584, "structure_is_from": "the Materials Project"}], "energy_above_that_mixture_meV_per_atom": -21}, "notes_on_the_results": {"notes": ["Through its 10 H, Eu shares faces with 6 Eu and 2 Ir, edges with 2 Ir, and corners with 10 Eu. Through its 5 H, Ir shares faces with 4 Eu, and edges with 4 Eu.", "The relaxed crystal is itself among the listed phases, one from OQMD.", "The band gap is indirect, from a point near k = (0.37, 0.37, 0) to the zone-boundary point k = (0, 0, 1). Both edges of the gap belong to the majority spin. The least direct gap within one spin lies at the zone-boundary point k = (0, 0, 1). r²SCAN puts europium's filled 4f states too high, so the real gap may be much wider than r²SCAN's. Here k is in the reciprocal axes of the conventional cell.", "With spin–orbit coupling it has no gap, as the valence and conduction bands, of both spins together, touch."]}, "run_times": {"relaxation_and_ground_state": ["r²SCAN single point, 12 runs (spin-polarised): from 10 s (8 atoms, 200 k-points, light settings) to 38 s (16 atoms, 108 k-points, light settings) on 4 vCPUs, summing to 3.8 min.", "r²SCAN single point, 2 runs (32 atoms, spin-polarised): 8 s (50 k-points, light settings) and 19 s (100 k-points) on 16 vCPUs.", "r²SCAN relaxation (8 atoms, 200 k-points, spin-polarised, 7 steps): 41 s on 4 vCPUs (Intel Xeon).", "r²SCAN single point with band energies (8 atoms, 400 k-points, bands at 107 k-points, spin-polarised): 12 s on 16 vCPUs (Intel Xeon).", "r²SCAN single point with band energies, 3 runs (8 atoms, spin-polarised): from 7 s (5×5×5 k-mesh, bands at 13 k-points) to 13 s (400 k-points, bands at 30 k-points) on 4 vCPUs (AMD EPYC), summing to 31 s.", "r²SCAN+SOC single point with band energies (8 atoms, 5×5×5 k-mesh, bands at 13 k-points): 25 s on 4 vCPUs (Intel Xeon).", "Together these used 32 vCPU-minutes."]}}